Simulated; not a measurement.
{"formula": "Zr3Cu2Zn", "space_group": "P4/mmm", "property": "optical response and colour of a metal", "method": {"name": "r²SCAN", "program": "dft", "known_error": "In our tests on 21 metals, its reflectance near 633 nm missed the measured one by 4 percentage points in the median, but by 19 to 28 in copper, TiN and AuAl₂, and in an earlier test by 38 in VN."}, "notes": ["The spectrum is that of independent particles, without local fields or spin–orbit coupling. The free electrons' damping isn't calculated, but taken as 0.1 eV. The transitions between bands are smeared by 0.1 eV, and their lifetimes, which would smooth peaks and dips, are left out.", "A reflectance is a flat surface's at normal incidence, and the colour is that of its mirror reflection in daylight. They and ε are means over polarisations. The film is free-standing and has that mean ε, and the sunlight is AM1.5G. The sphere is far smaller than the wavelength, and a value for a range is a mean over photon energy.", "r²SCAN puts the filled d bands of Cu too high, so any transitions from them begin too low, in a true metal by some tenths of an eV. These are the figures of the magnetic order that is given, and can change much with that order. The plasma energy and colour can be far off if the moments are false.", "The lowest plasmon is taken as the first energy at which ε₁ rises through zero with an ε₂ under 2, or under 5 if that zero is sharp. The strongest peak of energy loss can lie far higher. Over 8 eV ε₁ often grazes zero, so the plasmon can be many eV wide, and another zero could have counted. Its energy hasn't been tested against measurement.", "The remaining notes are on the crystal's structure and ground state.", "r²SCAN can give a metal moments that are too large, or that the real one lacks, and can choose the wrong order."], "caution": "The crystal's structure or ground state is in some doubt; see the notes after the results.", "structure": {"cell": {"a": 3.269, "c": 9.925}, "sites": [["Zr", "1a", 0, 0, 0], ["Zr", "2g", 0, 0, 0.3278], ["Cu", "2h", 0.5, 0.5, 0.1693], ["Zn", "1d", 0.5, 0.5, 0.5]], "relaxed_in": "r²SCAN", "starting_structure": "a calculated one from the Alexandria database"}, "values": {"unscreened_plasma_energy_of_free_electrons_eV": 3.33, "least_unscreened_plasma_energy_over_polarisations_eV": 3.02, "polarisation_of_plasmon_and_onset": "across c", "lowest_plasmon_eV": 14.67, "interband_onset_eV": null, "reflectance_percent": {"450 nm": 44, "550 nm": 54, "633 nm": 55, "650 nm": 55}, "permittivity_at_633_nm": {"ε1": -1.7, "ε2": 20}, "interband_ε2": {"0.5 eV": 64, "0.75 eV": 47, "1 eV": 40, "1.25 eV": 27, "1.5 eV": 21, "2 eV": 19, "3 eV": 12, "5 eV": 9.3}, "plasmonic_quality_−ε1/ε2_at_633_nm": 0.08, "colour_CIELAB": {"L*": 78, "a*": -1, "b*": 8, "C*": 8}, "sunlight_absorbed_by_an_opaque_piece_percent": 43, "daylight_through_a_10_nm_film_percent": 26, "width_of_hyperbolic_range_eV": 0.0, "absorption_of_a_small_sphere_in_water_um2_per_um3": {"400 to 700 nm": 18, "700 to 1350 nm": 5.6}, "mean_interband_ε2_from_800_to_2500_nm": 38}, "ground_state": {"method": "r²SCAN", "program": "dft", "energy_above_hull_meV_per_atom": 43, "magnetic_order": "ferromagnetic", "kind_of_order_is_decided_in_this_method": false}, "notes_on_the_results": {"notes": ["The free electrons' plasma energy is 3.33 eV (3.5 across c and 3.0 along c). The plasmon is given for light polarised across c, where the crystal conducts best. That polarisation's ε₁ first rises through zero at 1.57 eV, but with an ε₂ of 20 that is too damped to count as a plasmon. The lowest zero that is sharp, or has little loss, is the plasmon at 14.67 eV.", "For light polarised across c, the ε₂ of the transitions between bands is already over 1 at 0.3 eV, the lowest energy that is looked at, so no onset is given. A clear window, in which it stays under 1 just above the plasmon, is looked for only where the plasmon lies under 5 eV.", "At 633 nm, depending on the polarisation, it reflects 54% across c and 58% along c, a contrast of 4 points.", "The absorption of a small sphere of it in water has no strong, clear peak between 0.5 and 5 eV, but rises to 49 μm² per μm³ by 5 eV. The sphere's plasmon needs ε₁ near −3.5 and a small ε₂.", "From 1.61 eV to 1.90 eV, ε₁ is negative for one polarisation and positive for another, and that is the widest of several such stretches. But to count as hyperbolic it has to be larger in size than ε₂ in both, and no such range is 0.05 eV wide. Within that stretch it comes nearest at 1.72 eV, where ε is 1.4 + 20i across c and −2.3 + 25i along c.", "The remaining notes are on the crystal's structure and ground state.", "The magnetic order is undecided, since the lowest states are too close to rank with confidence."]}, "run_times": {"this_property": ["r²SCAN single point with independent-particle optics (6 atoms, 968 k-points, 484-point k-mesh for the optics, 91 bands, k·p interpolation between the k-points, spin-polarised): 1.9 min on 4 vCPUs (AMD EPYC)."]}}